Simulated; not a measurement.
{"formula": "Tl2Hg3Se4", "space_group": "C2/c", "property": "relaxed structure and ground state", "method": {"name": "r²SCANh", "program": "dft", "in_general": "The crystal is relaxed with density functional theory in a plane-wave PAW code, using r²SCANh, a hybrid of r²SCAN with a tenth of exact exchange, with spin. DFT starts from a learned potential's guess (PET-MAD or PET-OMat) where that lies near the starting structure, and from the starting structure too where the guess goes far. A few collinear magnetic orders are tried wherever a moment survives, and the relaxation keeps the starting symmetry unless such an order lowers it. All this is at 0 K, for perfectly ordered crystals, without zero-point energy, spin–orbit coupling, a Hubbard U or long-range dispersion forces. Here r²SCAN relaxes each crystal first and searches its magnetic orders. r²SCANh then relaxes it again on a coarser k-mesh, and its energy is corrected to the usual mesh by the change that r²SCAN shows between the two. That leaves an error of about 2 meV per atom in an insulator, and up to 20 in a metal. Where both functionals give a crystal no moments and a gap of over 0.15 eV, and r²SCAN shows that the coarser mesh displaces its structure, that is corrected in the same way.", "caveats": ["Spin–orbit coupling, which is left out, may narrow this gap. In our tests on 202 insulators with thallium, pooled over methods from PBE and r²SCAN to hybrids and G₀W₀, it took 0.15 eV off the gap in the median, and up to 1.0."]}, "values": {"volume_Å3_per_atom": 29.32, "density_g_per_cm3": 8.35, "formation_energy_eV_per_atom": -0.373, "band_gap_eV": 2.02, "least_direct_gap_eV": 2.2, "magnetic_order": "none"}, "structure": {"cell": {"a": 12.277, "b": 6.943, "c": 13.687, "beta": 115.23}, "sites": [["Tl", "8f", 0.1765, 0.0844, 0.0544], ["Hg", "4e", 0, 0.1287, 0.25], ["Hg", "8f", 0.0551, 0.3843, 0.6518], ["Se", "8f", 0.0914, 0.3512, 0.4275], ["Se", "8f", 0.1781, 0.1081, 0.7553]], "relaxed_in": "r²SCANh", "starting_structure": "a measured one from the Crystallography Open Database", "before_relaxation": {"space_group": "C2/c", "cell": {"a": 11.977, "b": 6.926, "c": 13.203, "beta": 116.36}, "sites": [["Tl", "8f", 0.1648, 0.0865, 0.0456], ["Hg", "4e", 0, 0.1338, 0.25], ["Hg", "8f", 0.0625, 0.3835, 0.6529], ["Se", "8f", 0.0972, 0.3621, 0.4309], ["Se", "8f", 0.1828, 0.1018, 0.7631]]}}, "measured": ["Measured at an unlisted temperature: a = 11.977 Å, b = 6.926 Å, c = 13.203 Å and β = 116.36° (Johnsen et al., Chemistry of Materials, 2011; COD 4000818). The relaxed volume is 7.5% larger. In the measured cell, the relaxed fractional coordinates put every atom within 0.14 Å of its measured place."], "notes_on_the_results": {"notes": ["Relaxed Tl₂Hg₃Se₄: space group C2/c, 18 atoms in the primitive cell, 29.32 Å³ per atom, 8.35 g/cm³", "Neighbours: Tl has 4 Se at 3.05 to 3.42 Å and 1 Tl at 3.61 Å [TlSe₄, all to one side, with angles of 70 to 159°; 1 more Se at 3.87 Å]. Hg1 has 4 Se (2 at 2.69 and 2 at 2.71 Å) [HgSe₄ tetrahedron, angles 105 to 113°]. Hg2 has 4 Se (2 at 2.47 to 2.48 and 2 at 3.29 to 3.35 Å, the nearest two 168° apart) [HgSe₄, with angles of 83 to 168°]. Se1 has 3 Hg (1 at 2.47, 1 at 2.69 and 1 at 3.29 Å, the nearest two 95° apart) and 2 Tl at 3.19 and 3.42 Å. Se2 has 3 Hg (1 at 2.48, 1 at 2.71 and 1 at 3.35 Å, the nearest two 100° apart) and 2 Tl at 3.05 and 3.25 Å. The shortest Hg–Hg distance is 3.49 Å and Tl–Hg 3.68 Å.", "Formation energy: −0.373 eV per atom, from hcp Tl (space group P6_3/mmc), bcc Hg (space group Im-3m; r²SCANh puts this form 12 meV per atom lower than α-Hg) and trigonal Se (space group P3_121).", "Magnetism: no moments.", "r²SCAN had relaxed the crystal to 29.29 Å³ per atom.", "Band gap (r²SCANh): 2.02 eV, indirect, from the zone-boundary point k = (0.5, 0.5, 0) to Γ. The least direct gap is 2.20 eV, at Γ. Spin–orbit coupling, which is left out, may narrow this gap. In our tests on 202 insulators with thallium, pooled over methods from PBE and r²SCAN to hybrids and G₀W₀, it took 0.15 eV off the gap in the median, and up to 1.0. On this structure r²SCAN's gap is 1.53 eV, and its least direct gap is 1.67 eV. Here k is in the reciprocal axes of the conventional cell."]}, "run_times": {"this_calculation": ["r²SCAN single point, 2 runs (18 atoms): 10 s (15 k-points) and 29 s (25 k-points, spin-polarised) on 4 vCPUs (AMD EPYC).", "r²SCAN single point (18 atoms, 81 k-points): 9 s on 16 vCPUs (AMD EPYC).", "r²SCAN relaxation, 2 runs (18 atoms): 12 s (81 k-points, 2 steps) and 27 s (25 k-points, 8 steps) on 16 vCPUs.", "r²SCANh relaxation (18 atoms, 15 k-points, 7 steps): 1.8 min on 16 vCPUs (AMD EPYC).", "r²SCAN single point with band energies (18 atoms, 24 k-points, bands at 55 k-points): 18 s on 16 vCPUs (Intel Xeon).", "r²SCAN single point with band energies (18 atoms, 24 k-points, bands at 13 k-points): 35 s on 4 vCPUs (Intel Xeon).", "r²SCANh single point with band energies (18 atoms, 24 k-points, bands at 1 k-point): 57 s on 32 vCPUs (AMD EPYC).", "Together these used 82 vCPU-minutes."]}}